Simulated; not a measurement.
{"formula": "CaSb4Te7", "space_group": "P-3m1", "property": "Bader charges", "method": {"name": "r²SCAN+rVV10, with Bader's analysis of the density", "program": "our DFT code", "known_error": "In our tests on over 100 crystals, our DFT code's and VASP's mean charges of an element differed by 0.01 e in the median, and by about 0.3 e at most, in perchlorates, where our DFT code's match a calculation with all the electrons."}, "notes": ["Sites are numbered by element in the order of the structure's list, and are given only where an element's atoms differ by 0.05 e or more.", "A Bader charge is not an oxidation state: in a salt it's usually smaller, and in an alloy it also counts how the atoms share the space.", "Our own script averages the atoms' charges, and gives any maximum of the density on a bond between two like atoms of a non-metal or metalloid to those atoms.", "The values leave out spin–orbit coupling.", "The remaining notes are on the crystal's structure and ground state.", "Without spin–orbit coupling, a narrow gap in r²SCAN+rVV10 of a compound of Sb, Te, Hg or Tl can be too wide as well as too narrow.", "With spin–orbit coupling a gap in r²SCAN+rVV10 is usually too narrow, so it needn't be nearer the real one than the gap without."], "values": {"mean_charges_e": {"Ca": 1.43, "Sb": 0.64, "Te": -0.57}, "charges_of_unlike_sites_e": {"Sb1": 0.67, "Sb2": 0.6, "Te1": -0.5, "Te2": -0.37, "Te3": -0.35, "Te4": -1.01}, "mean_basin_volumes_Å3": {"Ca": 14.6, "Sb": 25.8, "Te": 39.5}}, "structure": {"cell": {"a": 4.317, "c": 24.433}, "sites": [["Ca", "1a", 0, 0, 0], ["Sb", "2d", "1/3", "2/3", 0.1604], ["Sb", "2d", "1/3", "2/3", 0.4197], ["Te", "1b", 0, 0, 0.5], ["Te", "2c", 0, 0, 0.2282], ["Te", "2d", "1/3", "2/3", 0.6491], ["Te", "2d", "1/3", "2/3", 0.9218]], "relaxed_in": "r²SCAN+rVV10", "starting_structure": "a calculated one, made by putting other elements into a structure from the Materials Project or the Crystallography Open Database and relaxing it with the learned potential PET-OMat"}, "ground_state": {"method": "r²SCAN+rVV10", "program": "our DFT code", "energy_above_hull_meV_per_atom": 21, "magnetic_order": "none"}, "run_times": {"this_property": ["Our DFT code, r²SCAN+rVV10 single point with Bader charges (12 atoms, 144 k-points): 40 s on 4 vCPUs (AMD EPYC)."]}}